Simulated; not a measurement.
{"formula": "SiC", "space_group": "R3m", "property": "Seebeck coefficient against doping and temperature", "of": {"carriers": "holes"}, "method": {"name": "Boltzmann equation at a constant relaxation time, on HSE06's bands with spin–orbit coupling, as our own script fitted them to its levels and r²SCAN's", "program": "The DFT code and BoltzTraP2 26.3.1", "known_error": "In our only tests with gaps over 1 eV in r²SCAN, on three oxides and TiCoSb, whose gaps reach 2.2 eV, it fell short of all 14 measured coefficients, typically by a third. Our checks add no k-points between the lines that a note describes, so a value can occasionally be off by several times what they show, above all where many bands cross near an edge, as in a supercell."}, "notes": ["Each mass is that of one parabolic band with as many holes and the same conductivity or Seebeck coefficient.", "The values without an axis are for grains of all orientations side by side.", "While one sign of carrier conducts, the coefficient depends on how the relaxation time changes with energy, and not on its length. The second set of values has scattering in proportion to the density of states, which in doped crystals missed measurements by more, nearly always falling short, and sometimes had the wrong sign.", "The highest power factor is sought among the dopings of 10¹⁷ to 10²¹ per cm³ that give the coefficient the carriers' own sign, and leave the Fermi level within 0.5 eV of the gap.", "Doping only moves the Fermi level in the static crystal's bands, which is crude at 10²¹ per cm³. Phonon drag and polarons are left out, and whether the crystal can be so doped or so heated isn't calculated.", "The remaining notes are on the crystal's structure and ground state.", "The gap in r²SCAN is typically 20 to 30% too narrow, by our tests."], "structure": {"cell": {"a": 3.078, "c": 128.457}, "sites": [["Si", "3a", 0, 0, 0], ["Si", "3a", 0, 0, 0.0392], ["Si", "3a", 0, 0, 0.0784], ["Si", "3a", 0, 0, 0.1177], ["Si", "3a", 0, 0, 0.1569], ["Si", "3a", 0, 0, 0.1961], ["Si", "3a", 0, 0, 0.2353], ["Si", "3a", 0, 0, 0.2745], ["Si", "3a", 0, 0, 0.3138], ["Si", "3a", 0, 0, 0.3922], ["Si", "3a", 0, 0, 0.4706], ["Si", "3a", 0, 0, 0.549], ["Si", "3a", 0, 0, 0.6275], ["Si", "3a", 0, 0, 0.6863], ["Si", "3a", 0, 0, 0.7647], ["Si", "3a", 0, 0, 0.8432], ["Si", "3a", 0, 0, 0.9216], ["C", "3a", 0, 0, 0.0147], ["C", "3a", 0, 0, 0.0539], ["C", "3a", 0, 0, 0.0931], ["C", "3a", 0, 0, 0.1324], ["C", "3a", 0, 0, 0.1716], ["C", "3a", 0, 0, 0.2108], ["C", "3a", 0, 0, 0.25], ["C", "3a", 0, 0, 0.2892], ["C", "3a", 0, 0, 0.3285], ["C", "3a", 0, 0, 0.4069], ["C", "3a", 0, 0, 0.4854], ["C", "3a", 0, 0, 0.5638], ["C", "3a", 0, 0, 0.6422], ["C", "3a", 0, 0, 0.701], ["C", "3a", 0, 0, 0.7795], ["C", "3a", 0, 0, 0.8579], ["C", "3a", 0, 0, 0.9363]], "relaxed_in": "r²SCAN", "starting_structure": "a measured one from the Crystallography Open Database"}, "values": {"net_doping_per_cm3": [1e+18, 1e+19, 1e+20, 1e+21], "seebeck_coefficient_microvolt_per_K": {"300 K": [599, 401, 209, 67], "600 K": [687, 488, 292, 118], "900 K": [737, 539, 342, 156]}, "seebeck_coefficient_with_scattering_by_density_of_states_microvolt_per_K": {"300 K": [547, 350, 161, 48], "600 K": [635, 437, 244, 86], "900 K": [688, 490, 294, 118]}, "seebeck_coefficient_by_axis_microvolt_per_K": {"a": {"300 K": [593, 395, 204, 66], "600 K": [684, 486, 291, 119], "900 K": [737, 539, 342, 159]}, "c": {"300 K": [null, null, null, null], "600 K": [null, null, null, null], "900 K": [null, null, null, null]}}, "conductivity_over_relaxation_time_1e18_per_ohm_m_s": {"300 K": [0.017, 0.17, 1.8, null], "600 K": [null, null, null, null], "900 K": [null, null, null, null]}, "conductivity_over_relaxation_time_by_axis_1e18_per_ohm_m_s": {"a": {"300 K": [0.022, 0.22, 2.3, 24], "600 K": [0.023, 0.23, 2.3, 24], "900 K": [0.023, 0.23, 2.3, 23]}, "c": {"300 K": [null, null, null, null], "600 K": [null, null, null, null], "900 K": [null, null, null, null]}}, "fermi_level_below_the_valence_band_top_eV": {"300 K": [-0.11, -0.05, 0.02, 0.17], "600 K": [-0.27, -0.15, -0.03, 0.16], "900 K": [-0.46, -0.28, -0.1, 0.14]}, "conductivity_mass_in_electron_masses": {"300 K": [1.7, 1.6, 1.6, null], "600 K": [null, null, null, null], "900 K": [null, null, null, null]}, "seebeck_mass_in_electron_masses": {"300 K": [2.3, 2.3, 2.2, 2.3], "600 K": [2.2, 2.2, 2.2, 2.2], "900 K": [2.2, 2.2, 2.2, 2.2]}, "highest_power_factor_over_relaxation_time_1e10_W_per_m_K2_s": {"300 K": null, "600 K": null, "900 K": null}, "doping_at_that_power_factor_per_cm3": {"300 K": null, "600 K": null, "900 K": null}, "seebeck_coefficient_at_that_power_factor_microvolt_per_K": {"300 K": null, "600 K": null, "900 K": null}, "gap_of_these_bands_eV": 2.93}, "ground_state": {"method": "r²SCAN", "program": "dft", "energy_above_hull_meV_per_atom": 0, "magnetic_order": "none"}, "notes_on_the_results": {"notes": ["The bands are r²SCAN's, corrected by a fit to HSE06's own levels at 38 k-points. Near the edges the fit misses a point that is left out of it by about 1 meV, on average.", "The bands have a gap of 2.93 eV, against a gap of 2.40 eV in r²SCAN with spin–orbit coupling.", "The sums count the calculated bands' states within 1.2 eV of the band edges, with BoltzTraP2's limit on the Fermi function's argument (fd._FD_XMAX) set to 60. For the second set, our script finds the mean squared velocity at each energy in bins of 0.005 meV, on up to eight randomly shifted k-meshes.", "BoltzTraP2 interpolated the bands from 416 k-points that symmetry leaves distinct, and misses further points near the edges by about 4 meV. The crystal's lattice planes lie up to 42.8 Å apart, so each k-point near a band edge was put on a line of 16 across the zone, at right angles to those planes. As a check, the sums were repeated with lines of half as many, and with a Fourier series that is smoother from one line to the next, each time with other random shifts. That changes the given tables of Seebeck coefficients and conductivities by 5% or less, with a coefficient's size taken as at least 86 μV/K and at most 500. Any that it changes by over 5%, or doesn't give, is null, as is an axis's coefficient wherever its conductivity is. So is any mass or power factor that rests on one, or itself changes by over 10%, or whose best doping isn't settled."]}, "run_times": {"this_property": ["r²SCAN+SOC single point with band energies, 4 runs (34 atoms, 64 k-points): from 17 s (bands at 8 k-points) to 81 s (bands at 66 k-points) on 16 vCPUs (AMD EPYC), summing to 2.6 min.", "Gaussian-process model of a hybrid's correction to the bands, 3 runs: 1 to 2 s each on 4 vCPUs (AMD EPYC), summing to 4 s.", "HSE06+SOC single point with band energies, 5 runs (34 atoms, 49 k-points, bands at 6 k-points, light settings): 3.5 to 4.5 min each on 32 vCPUs (AMD EPYC), summing to 19 min.", "r²SCAN+SOC single point with band energies, 4 runs (34 atoms, 64 k-points): from 80 s (bands at 87 k-points) to 3.5 min (bands at 88 k-points) on 16 vCPUs (Intel Xeon), summing to 8.7 min.", "BoltzTraP2, band interpolation and Boltzmann transport, 3 runs (34 atoms, 82 bands): from 2.5 min (216 irreducible k-points) to 19 min (416 irreducible k-points) on 4 vCPUs (AMD EPYC), summing to 33 min.", "Together these used 15 vCPU-hours."]}}